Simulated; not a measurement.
{"formula": "TiN", "space_group": "Fm-3m", "property": "the elastic constants, and the bulk, shear and Young's moduli", "method": {"name": "small strains, starting from the crystal as relaxed in MS2", "program": "VASP 6.6.1", "run_in": "MS2", "as_run": ["VASP strained the relaxed crystal, in MS2."], "in_general": "The cell is strained slightly along each independent direction, its atoms are relaxed, and the elastic constants are read from the stresses, in the ground state's own method and magnetic order. The moduli are Hill's means for a dense polycrystal at 0 K. They say how a perfect crystal gives at first, and nothing of when it yields or breaks. Our DFT code, VASP or ABINIT gives the forces and stresses, and our own scripts fit the constants to them. Outside our DFT code they also relax the atoms, and they correct VASP's stress for its cutoff."}, "notes": ["VASP strained the relaxed crystal, in MS2."], "structure": {"cell": {"a": 4.224}, "sites": [["Ti", "4a", 0, 0, 0], ["N", "4b", 0.5, 0.5, 0.5]], "relaxed_in": "MS2", "starting_structure": "a measured one from the Crystallography Open Database"}, "values": {"bulk_modulus_in_GPa": 301, "shear_modulus_in_GPa": 202, "Young's_modulus_in_GPa": 495}, "notes_on_the_results": {"notes": ["Elastic constants in GPa (atoms relaxed under strains of about 2%): C₁₁ = 639, C₁₂ = 132, C₄₄ = 173.", "A polycrystal, by Hill's mean: bulk modulus 301 GPa, shear modulus 202 GPa, Young's modulus 495 GPa, Poisson's ratio 0.23."]}, "run_times": {"this_calculation": ["The learned potential PET-OMat, finite-difference Hessian to precondition DFT's relaxation, 2 runs (2 atoms): 1 s each on 4 vCPUs (Intel Xeon).", "VASP, MS2 relaxation in a fixed cell for the elastic constants, 2 runs (2 atoms, 27×27×27 k-mesh, 1 step): 3.0 to 3.1 min each on 16 vCPUs.", "Together these used 97 vCPU-minutes."]}}